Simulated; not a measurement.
{"film": "amorphous In–Ga–Zn oxide (In:Ga:Zn = 4:1:1)", "defect": "one added H", "method": "Plane-wave PAW DFT in VASP 6.6.1, with the potentials In_d, Ga_d_GW, Zn, O and H, at 450 eV, in a periodic amorphous cell of about 72 metal atoms, made self-consistent at the one k-point (¼, ¼, ¼). Each run begins with a rough one in PBEsol, which in a charged cell gives a BRMIX warning, as it starts from neutral atoms. Every run is a single point at a structure that r²SCAN relaxed in our DFT code, in a cell that a learned potential had quenched. A defect's structure is a minimum from a search about one site. It needn't be the lowest there, nor its charge the stable one. The cell has one defect for about 100 O, and a uniform background cancels any charge. Its O are matched to the perfect film's by the least movement, which also names any vacant site, and a distance from the defect is from the nearest of that site and its H. r²SCAN and LAK are meta-GGAs, and HSE06 is a screened hybrid. A shift is a core electron's binding energy, as XPS sees it, less its element's mean in the perfect cell. An initial-state shift has no hole, and is that of the depth of r²SCAN's 1s level, for the metals too. A shift with the hole comes from the cost in total energy of taking an electron from one atom's O 1s, In 3d, Ga 2p or Zn 2p shell and out of the cell, while the valence electrons relax, without spin, and the atoms and the other core electrons are held. That cost less the 1s level's depth is set against its mean over eight O, or two atoms of that metal, drawn at random from the perfect cell, and the difference is added to the initial-state shift. A defect's cell is aligned with the perfect one on the levels of the half of the atoms that lie furthest from the defect. The atoms described are any hydroxyl's O, the nearest metal to any H on metal and, where electrons are trapped, the nearby metal or pair of metals whose spheres gain most s electrons in r²SCAN. Beside an H, those must also match the metals that hold the electrons in our DFT code. If that leaves no O or no metal, the most changed one is added, which is that within 4 Å whose 1s level the defect moves most, up or down. In, Ga and Zn count as bonded to O within 2.65, 2.35 and 2.5 Å, and to H within 2.45, 2.2 and 2.25, and H to O within 1.3.", "film's_making": "The film is modelled by 7 cubic, periodic and stoichiometric cells of 174 atoms, with no surface and no hydrogen of their own. A learned potential cooled each from a melt, at 10 K/ps from 1,900 to 700 K, at no pressure. 1 more of this film's cells was dropped for beginning to crystallise. r²SCAN relaxed the cells to zero pressure, though a cube keeps a shear stress of about 1 GPa, and aged them: it put a vacancy (neutral, and +2) or a proton at each O, or a hydride beside each metal atom, relaxed, undid that and relaxed again, and kept any form that was over 0.04 eV lower with no O–O or metal–metal bond. A wider search can still find lower ones. A sputtered or ALD film isn't made so, and its structure may differ.", "known_errors": "An initial-state shift can have the wrong sign beside a defect: in our first 450 or so defects, r²SCAN's hole added 0.4 to 1.0 eV at a hydroxyl, and took 0.3 to 1.0 eV from a metal with trapped electrons, 0.2 ± 0.1 from a hydride's metal and 0.1 ± 0.2 from an O beside a vacancy. Beside a charged defect that was alone, with no free carriers, the shifts would be roughly 0.2 eV higher for each positive charge and lower for each negative one, which can be 100% of them, and that isn't added. The few drawn atoms leave the zero of the shifts with a hole unsure by about 0.04 eV, or 8% of a shift of 0.5 eV. In five defects' cells, a cutoff of 600 eV or four k-points moved r²SCAN's shifts by at most 0.01 eV, or 2% of their mean size. Between gases, such shifts were within about 5% of those of PySCF with all electrons, though each metal had only two or three gases. No larger cell was tried, and no second code has repeated a film.", "lab_check": "Against hydroxyls' measured O 1s shifts in eight crystalline hydroxides and oxyhydroxides, r²SCAN's were 14% (0.16 eV) off on average, mostly too small, which passes our bar of 25%. LAK's and HSE06's were 12% off. In amorphous InGaZnO₄, ZnGa₂O₄ and ZnAl₂O₄, seven separations of O 1s from a metal's line, less the same in that metal's own oxide, were 92% (0.23 eV) off in r²SCAN, which misses that bar, though the sources themselves scatter by 0.1 to 0.3 eV. The shifts of metal–metal bonds in GaSe and InSe had the right sign and were 33% too small, but are too few for a test. No shift at a vacancy or a hydride was checked.", "series": "XPS shifts: added H atoms in amorphous In–Ga–Zn oxide (In:Ga:Zn = 4:1:1)", "cell": {"name": "cell 4, site 98", "atoms_with_no_defect": "In48 Ga12 Zn12 O102", "side_Å": 13.05, "film's_density_g/cm³": 6.37}, "charge": "−1", "hydrogen_is": "H on metal", "atoms_within_4_Å_of_the_defect_or_described_below,_by_their_numbers_in_this_cell,_xyz_in_Å": "H 174: 0.00 0.00 0.00; In 37: -0.50 1.75 0.40; In 27: -0.15 -0.41 -2.11; O 73: 1.07 1.31 -1.70; O 132: -1.62 -1.76 -0.48; In 12: -1.65 -0.85 1.60; O 147: 0.35 -1.81 1.73; In 7: 1.57 -2.02 0.09; O 110: -2.48 0.79 0.41; O 95: 2.68 -0.20 0.67; O 76: -0.80 0.86 2.65; O 98: 1.35 2.51 1.22; O 77: 1.53 -1.76 -2.05; Zn 61: 2.87 0.77 -1.08; O 90: -2.09 0.32 -2.44; Zn 62: 2.39 1.04 2.13; O 135: -1.19 2.99 -1.42; In 25: -3.38 -0.76 -1.10; O 141: 0.36 -3.73 -0.74; Ga 55: -1.37 -3.60 0.08", "about_this_form": ["This form came from a search for H on metal, which usually isn't the lowest at this charge: in r²SCAN a hydroxyl beside a metal–metal bond is often lower.", "The film doesn't go back once this defect is undone, so its changes include a lasting rearrangement."], "atoms": [{"line": "O 1s of atom 132", "is": "the most changed O within 4 Å", "neighbours_(and_how_many_O_each_metal_has)": "Ga at 1.93 Å (5 O), In at 2.12 Å (6 O), In at 2.27 Å (6 O), In at 2.58 Å (6 O)", "from_the_defect_Å": 2.44, "in_the_perfect_film": "Ga at 1.97 Å (5 O), In at 2.15 Å (6 O), In at 2.30 Å (6 O), In at 2.35 Å (7 O)", "moved_from_there_Å": 0.14, "initial-state_shift_in_r²SCAN_eV": -0.41, "of_which_the_change_from_the_perfect_film_eV": -0.28, "shift_with_the_hole_eV": {"r²SCAN": -0.53, "LAK": -0.53, "HSE06": -0.54}}, {"line": "In 3d of atom 37", "is": "the nearest metal to an H on metal", "neighbours": "O at 2.16, 2.20, 2.20, 2.31 and 2.44 Å; H at 1.86 Å; nearest metal In at 3.09 Å", "from_the_defect_Å": 1.86, "in_the_perfect_film": "O at 2.12, 2.15, 2.16, 2.20, 2.32 and 2.44 Å; nearest metal In at 3.17 Å", "moved_from_there_Å": 0.1, "initial-state_shift_in_r²SCAN_eV": 0.36, "of_which_the_change_from_the_perfect_film_eV": 0.18, "shift_with_the_hole_eV": {"r²SCAN": 0.13, "LAK": 0.16, "HSE06": 0.09}}], "other_atoms_within_4_Å": {"columns": "the atom (and its neighbours), its distance from the defect in Å, its initial-state shift in r²SCAN, and the change in that from the perfect film, in eV", "rows": ["In 27 (6 O and 1 H, was 6 O) 2.16 0.18 0.31", "O 73 (In2Zn) 2.40 -0.38 -0.26", "In 12 (6 O and 1 H, was 7 O) 2.45 0.10 -0.01", "O 147 (In3) 2.53 -0.28 -0.02", "In 7 (5 O) 2.56 -0.12 0.00", "O 110 (In3Zn) 2.64 -0.48 -0.23", "O 95 (In2Zn2) 2.77 -0.29 0.15", "O 76 (In3Ga) 2.90 0.14 0.00", "O 98 (In3Zn) 3.10 0.13 0.07", "O 77 (In3Ga) 3.11 0.21 0.16", "Zn 61 (4 O) 3.16 -0.36 -0.30", "O 90 (In2Ga) 3.23 -0.04 0.01", "Zn 62 (4 O) 3.37 -0.29 0.10", "O 135 (In3Ga) 3.52 0.77 0.18", "In 25 (6 O) 3.63 -0.39 -0.12", "O 141 (In2Ga2) 3.82 0.03 0.08", "Ga 55 (5 O) 3.85 -0.03 -0.04"]}, "initial-state_shifts_in_r²SCAN_of_the_cell's_102_O": {"mean_change_from_the_perfect_film_of_the_11_within_4_Å_eV": -0.01, "greatest_eV": {"here": 0.77, "at_the_same_sites_in_the_perfect_film": 0.64}, "number_over_+0.8_eV": {"here": 0, "at_the_same_sites_in_the_perfect_film": 0}}, "rough_addition_to_the_shifts_beside_the_defect_if_it_were_alone,_with_no_background_or_free_carriers,_as_a_point_charge_in_the_film's_calculated_static_permittivity_eV": -0.18, "mean_seconds_for_one_hole_on_16_vCPUs,_with_the_last_two_starting_from_r²SCAN's_orbitals": {"the start in PBEsol": 186, "r²SCAN": 307, "LAK": 399, "HSE06": 2168}, "run_times": ["r²SCAN ground state, with core levels and field gradients, in VASP, 2 runs (174 to 175 atoms): 749 to 906 s each on 16 vCPUs (AMD EPYC).", "single points with a core hole in r²SCAN, then LAK, then HSE06, in VASP, 2 runs (175 atoms): 3,034 to 3,089 s each on 16 vCPUs (AMD EPYC).", "LAK ground state, with core levels and field gradients, in VASP (175 atoms): 937 s on 16 vCPUs (AMD EPYC).", "HSE06 ground state, with core levels and field gradients, in VASP (175 atoms): 3,015 s on 16 vCPUs (AMD EPYC)."]}